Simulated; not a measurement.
{"formula": "K2Ti6O13", "space_group": "C2/m", "property": "elastic stiffness", "method": {"name": "r²SCAN, from the stresses under strains of about 1% with the atoms relaxed, at 0 K", "program": "dft", "known_error": "In our tests of r²SCAN on semiconductors and insulators without moments, the bulk modulus was typically 6% from the measured one (167 crystals), and the shear modulus 4%, mostly too high (57)."}, "notes": ["The constants are the independent ones, in Voigt's notation, with x along a and y in the plane of a and b.", "The first three moduli are a polycrystal's, as Hill's means of Reuss's and Voigt's bounds, and they give the sound speeds and the Debye temperature. The hydrostatic bulk modulus is a single crystal's, in the limit of zero pressure. The minimum conductivity is Cahill's estimate of what vibrations alone would carry in the same solid fully disordered, at high temperature, and isn't the crystal's.", "An elastically stable crystal can still have unstable vibrations.", "The remaining notes are on the crystal's structure and ground state.", "In a wide-gap oxide of Ti, V, Nb, Ta, Mo or W, the gap in r²SCAN is typically 0 to 15% below the measured edge of absorption, by our tests."], "structure": {"cell": {"a": 15.625, "b": 3.787, "c": 9.138, "beta": 99.81}, "sites": [["K", "4i", 0.4545, 0, 0.2448], ["Ti", "4i", 0.1146, 0, 0.0965], ["Ti", "4i", 0.1709, 0, 0.4376], ["Ti", "4i", 0.2319, 0, 0.7761], ["O", "2a", 0, 0, 0], ["O", "4i", 0.0779, 0, 0.2908], ["O", "4i", 0.1346, 0, 0.6159], ["O", "4i", 0.1669, 0, 0.9157], ["O", "4i", 0.2392, 0, 0.2406], ["O", "4i", 0.2965, 0, 0.5716], ["O", "4i", 0.3581, 0, 0.887]], "relaxed_in": "r²SCAN", "starting_structure": "a measured one from the Crystallography Open Database"}, "values": {"bulk_modulus_GPa": 128, "shear_modulus_GPa": 59.8, "young_modulus_GPa": 155, "poisson_ratio": 0.3, "elastically_stable": true, "elastic_constants_GPa": {"C11": 148, "C12": 92.0, "C13": 82.1, "C22": 271, "C23": 90.3, "C33": 268, "C44": 72.3, "C55": 45.1, "C66": 54.9, "C15": 9.9, "C25": 3.9, "C35": 20.9, "C46": 2.7}, "density_g_per_cm3": 3.57, "hydrostatic_bulk_modulus_GPa": 121, "bulk_modulus_bounds_GPa": [121, 135], "shear_modulus_bounds_GPa": [56.9, 62.7], "universal_anisotropy_index": 0.62, "bulk_over_shear_modulus": 2.14, "young_moduli_along_x_y_z_GPa": [106, 207, 209], "linear_compressibilities_along_x_y_z_per_TPa": [4.95, 1.4, 1.91], "longitudinal_sound_speed_km_per_s": 7.62, "transverse_sound_speed_km_per_s": 4.09, "mean_sound_speed_km_per_s": 4.57, "debye_temperature_K": 583, "minimum_lattice_thermal_conductivity_W_per_m_K": 1.6}, "measured": ["Measured: Young's modulus 274.4 GPa (single crystal, whisker, along its axis).", "Measured: Young's modulus 280 GPa (single crystal, whiskers, tensile modulus along whisker axis).", "Measured: Young's modulus 274.4 GPa (single crystal, whiskers).", "Measured: density 3.3 g/cm³ (single crystal, 298 K).", "Measured: density 3.3 g/cm³ (single crystal, whisker)."], "ground_state": {"method": "r²SCAN", "program": "dft", "energy_above_hull_meV_per_atom": 0, "magnetic_order": "none"}, "run_times": {"this_property": ["r²SCAN relaxation in a fixed cell for the elastic constants, 9 runs (21 atoms, 80 k-points): from 13 s (4 steps) to 32 s (6 steps) on 16 vCPUs (AMD EPYC), summing to 3.6 min."]}}